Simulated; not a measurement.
{"title": "The residual resistivity of Ru (hcp) with As on sites of Ru, 3.1 for each 100 of all its sites", "composition, at.%": {"Ru": 96.9, "As": 3.1}, "the perfect crystal": "Ru (hcp), P6_3/mmc (194)", "series": ["The residual resistivity of Ru (hcp) with As on sites of Ru", "The residual resistivity of Ru (hcp) with defects, about 3 for each 100 of all the crystal's sites", "The residual resistivity of metals with As on sites of the host, about 3 for each 100 of all the crystal's sites"], "method": "The Kubo–Greenwood formula, summed by our own script on the levels and velocities of plane-wave PAW DFT in VASP 6.6.1, in r²SCAN, PBEsol and LDA, all on structures that PBEsol relaxed at 400 eV on 2×2×2 k-points. Each method has one self-consistent run on each cell, on 8 other inequivalent k-points, at 400 eV, with a Gaussian smearing of 0.1 eV and the PBE PAW datasets As and Ru. The runs have no spin, and no moments were tried. A periodic cell conducts perfectly by itself, so each one's conductivity, as a mean over directions, was summed with an added scattering rate η of 0.1 to 0.5 eV (a Lorentzian's half width), and fitted to 1/(ρ + aη) + cη. The result is the cells' mean ρ, and the extrapolation is our own. The atoms are at rest, so it leaves out phonons, as well as grain boundaries, surfaces, spin–orbit coupling and localisation beyond the cell.", "structures found by": "Three supercells of different shapes each had 192 Ru sites. In each, 6 random Ru atoms were replaced by As. Each cell was shaken and relaxed on the learned potential PET-MAD, and PBEsol then relaxed its atoms and its cell. The disorder is frozen in, and wasn't annealed. We didn't calculate whether the crystal would hold so much, or would hold it in this form, so a real film may instead have other defects, clusters or a second phase.", "our tests": "We compared about 680 of our results with about 3 defects for each 100 sites, in PBEsol, with the dilute limit by another method and program, which they needn't match exactly. In hosts with ample carriers, about 530 defects with no spin gave a median of 0.99 times that limit, with four fifths between 0.78 and 1.22 times, and all between 0.3 and 2.5. Another 70 weak scatterers, whose limit is under 5 µΩ·cm, gave 0.8 to 2.3 times, and 34 that were run with spin 0.2 to 1.9. In semimetals and other hosts with few carriers, 46 gave 0.1 to 3.3 times. That leaves out the cases that we call unresolved and ten whose guests lay in another place, and no larger amount was compared. The functionals share these errors, so their spread is no bound on them.", "lab check": "This method narrowly passed its lab check on crystals. r²SCAN (or PBEsol, for three with moments) was off by a factor of 1.32 on average, where our limit for passing is 1.35, against the measured residual resistivities of 21 crystals with 2 to 26% of vacancies or solutes. It gave 0.6 to 1.3 times the measured value, but 3.5 times for one nitride whose perfect crystal is unstable. It put in the right order all ten pairs that differ only in amount, and whose measured values differ by over 20%. None had interstitials or exchanged atoms, and none was of NiAl, TiN, Ru, Mo, Rh or Ir.", "results": {"r²SCAN": {"the residual resistivity, in µΩ·cm": 26.4, "the same from each cell alone, µΩ·cm": [24.8, 26.5, 27.8], "the same from η of 0.2 to 0.6 eV, µΩ·cm": 27.2, "the same for the perfect crystal, which should give zero, µΩ·cm": 0.3, "states at the Fermi level, per eV and atom": 0.76, "the perfect crystal's states there": 0.83}, "PBEsol": {"the residual resistivity, in µΩ·cm": 26.6, "the same from each cell alone, µΩ·cm": [25.2, 26.7, 27.8], "the same from η of 0.2 to 0.6 eV, µΩ·cm": 27.4, "the same for the perfect crystal, which should give zero, µΩ·cm": 0.3, "states at the Fermi level, per eV and atom": 0.79, "the perfect crystal's states there": 0.85}, "LDA": {"the residual resistivity, in µΩ·cm": 26.2, "the same from each cell alone, µΩ·cm": [24.8, 26.3, 27.5], "the same from η of 0.2 to 0.6 eV, µΩ·cm": 27.0, "the same for the perfect crystal, which should give zero, µΩ·cm": 0.3, "states at the Fermi level, per eV and atom": 0.8, "the perfect crystal's states there": 0.86}}, "the methods' range, as % of their mean": 2, "the resistivity over the number of defects for each 100 of all the sites, µΩ·cm": {"r²SCAN": 8.4, "PBEsol": 8.5, "LDA": 8.4}, "each element's rough share of the states at the Fermi level within the atoms' spheres, in r²SCAN, %": {"Ru": 99, "As": 1}, "the relaxed cells, in PBEsol": {"density, g/cm³": 12.5, "the perfect crystal's density, g/cm³": 12.7, "swelling over the perfect crystal with as many sites, % by volume (unsure by 0.5 points or more)": 0.3, "the largest principal strain of any cell against the perfect crystal, at equal volumes, % (unsure by up to 2 points)": 0.2, "rms move of the atoms from their sites, Å": 0.03, "shortest and typical distance from an atom of the first element to the nearest of the second, Å": {"As–As": [2.88, 3.78], "As–Ru": [2.53, 2.62], "Ru–Ru": [2.57, 2.61]}}, "the first cell": {"vectors, Å": [[5.375, -9.316, -8.501], [10.747, 0.004, 8.495], [-5.372, -9.303, 8.488]], "atoms, Å": [["As", 0.0, -7.77, 1.07], ["As", 6.73, -8.42, -0.94], ["As", 6.71, -10.21, -3.3], ["As", 5.36, -1.54, 3.16], ["As", 8.08, -3.1, 5.31], ["As", 1.34, -3.87, -1.06], ["Ru", 1.35, -14.74, 1.06], ["Ru", 2.7, -15.53, 3.17], ["Ru", 0.0, -12.42, 1.05], ["Ru", 1.35, -13.19, 3.17], ["Ru", 0.01, -12.41, 5.29], ["Ru", 1.33, -13.18, 7.42], ["Ru", -1.34, -10.09, 5.3], ["Ru", 0.0, -10.85, 7.44], ["Ru", -2.69, -7.74, 5.3], ["Ru", -1.35, -8.54, 7.42], ["Ru", 2.7, -17.06, 1.04], ["Ru", 4.02, -17.8, 3.18], ["Ru", 4.02, -14.75, 5.29], ["Ru", 5.38, -15.51, 7.42], ["Ru", 2.68, -12.4, 1.06], ["Ru", 4.03, -13.19, 3.18], ["Ru", 2.69, -12.41, 5.31], ["Ru", 4.03, -13.19, 7.42], ["Ru", 1.35, -10.12, 1.06], ["Ru", 2.69, -10.86, 3.18], ["Ru", 1.35, -10.09, 5.31], ["Ru", 2.7, -10.86, 7.42], ["Ru", 1.35, -10.07, 9.53], ["Ru", 2.73, -10.85, 11.65], ["Ru", 1.35, -8.54, 3.21], ["Ru", -0.01, -7.76, 5.3], ["Ru", 1.34, -8.52, 7.42], ["Ru", 0.0, -7.74, 9.53], ["Ru", 1.35, -8.49, 11.66], ["Ru", -1.34, -5.41, 5.31], ["Ru", 0.0, -6.2, 7.44], ["Ru", 4.03, -14.74, 1.05], ["Ru", 5.38, -15.51, 3.18], ["Ru", 2.69, -12.41, -3.21], ["Ru", 4.04, -13.17, -1.06], ["Ru", 6.72, -14.73, 5.3], ["Ru", 8.07, -15.51, 7.42], ["Ru", 5.38, -12.41, 1.06], ["Ru", 6.72, -13.18, 3.17], ["Ru", 5.37, -12.41, 5.3], ["Ru", 6.72, -13.18, 7.43], ["Ru", 5.38, -12.41, 9.53], ["Ru", 6.73, -13.18, 11.68], ["Ru", 3.99, -10.08, -3.2], ["Ru", 5.37, -10.86, -1.06], ["Ru", 4.04, -10.09, 1.05], ["Ru", 5.37, -10.86, 3.19], ["Ru", 4.04, -10.09, 5.3], ["Ru", 5.38, -10.86, 7.43], ["Ru", 4.03, -10.08, 9.54], ["Ru", 5.36, -10.85, 11.67], ["Ru", 2.69, -7.76, -3.21], ["Ru", 3.99, -8.53, -1.07], ["Ru", 2.71, -7.75, 1.07], ["Ru", 4.03, -8.54, 3.2], ["Ru", 2.69, -7.76, 5.32], ["Ru", 4.03, -8.53, 7.43], ["Ru", 2.69, -7.74, 9.54], ["Ru", 4.03, -8.52, 11.67], ["Ru", 8.07, -17.06, 5.3], ["Ru", 9.42, -17.85, 7.43], ["Ru", 1.37, -5.42, 1.07], ["Ru", 2.7, -6.2, 3.19], ["Ru", 1.34, -5.43, 5.32], ["Ru", 2.68, -6.2, 7.43], ["Ru", 6.72, -14.74, 1.05], ["Ru", 8.05, -15.53, 3.18], ["Ru", -0.02, -3.11, 1.08], ["Ru", 1.34, -3.88, 3.16], ["Ru", 5.36, -12.46, -3.2], ["Ru", 6.72, -13.18, -1.07], ["Ru", 9.4, -14.74, 9.55], ["Ru", 0.01, -15.51, 3.16], ["Ru", 8.06, -12.41, 5.3], ["Ru", 9.41, -13.19, 7.42], ["Ru", 8.07, -12.39, 9.55], ["Ru", -1.34, -13.19, 3.17], ["Ru", 6.72, -10.09, 1.09], ["Ru", 8.07, -10.86, 3.19], ["Ru", 6.71, -10.09, 5.3], ["Ru", 8.06, -10.86, 7.42], ["Ru", 6.72, -10.08, 9.56], ["Ru", 8.07, -10.86, 11.67], ["Ru", 6.72, -10.07, 13.8], ["Ru", -2.68, -10.82, 7.41], ["Ru", 5.37, -7.76, -3.21], ["Ru", 5.34, -7.74, 1.11], ["Ru", 6.71, -8.53, 3.17], ["Ru", 5.38, -7.74, 5.31], ["Ru", 6.71, -8.54, 7.42], ["Ru", 5.39, -7.75, 9.55], ["Ru", 6.72, -8.53, 11.67], ["Ru", 5.36, -7.76, 13.79], ["Ru", -4.03, -8.52, 7.43], ["Ru", 4.05, -5.46, -3.21], ["Ru", 5.37, -6.17, -1.06], ["Ru", 4.03, -5.43, 1.06], ["Ru", 5.37, -6.2, 3.2], ["Ru", 4.02, -5.42, 5.32], ["Ru", 5.36, -6.2, 7.44], ["Ru", 4.02, -5.42, 9.56], ["Ru", 5.37, -6.2, 11.68], ["Ru", 9.4, -14.73, 5.3], ["Ru", 10.75, -15.51, 7.42], ["Ru", -2.69, -12.41, 5.28], ["Ru", 4.08, -3.91, -1.09], ["Ru", 2.69, -3.12, 1.06], ["Ru", 4.02, -3.91, 3.18], ["Ru", 2.71, -3.15, 5.3], ["Ru", 4.01, -3.86, 7.45], ["Ru", 8.06, -12.41, 1.06], ["Ru", 9.4, -13.19, 3.18], ["Ru", 1.34, -0.77, 1.07], ["Ru", 2.69, -1.58, 3.15], ["Ru", 8.07, -10.87, -1.04], ["Ru", 0.0, -17.06, 1.05], ["Ru", 6.73, -8.53, -5.35], ["Ru", 10.75, -12.41, 5.3], ["Ru", 1.34, -13.2, -1.07], ["Ru", 9.41, -10.09, 1.05], ["Ru", 10.75, -10.86, 3.17], ["Ru", 9.41, -10.09, 5.3], ["Ru", 10.75, -10.86, 7.42], ["Ru", 9.4, -10.11, 9.54], ["Ru", 0.0, -10.86, 3.19], ["Ru", 8.06, -7.75, -3.19], ["Ru", 9.44, -8.54, -1.05], ["Ru", 8.09, -7.74, 1.11], ["Ru", 9.42, -8.54, 3.19], ["Ru", 8.06, -7.76, 5.3], ["Ru", 9.4, -8.52, 7.4], ["Ru", 8.02, -7.74, 9.56], ["Ru", -1.35, -8.53, 3.2], ["Ru", 1.35, -14.74, 5.29], ["Ru", 8.08, -6.15, -1.05], ["Ru", 6.73, -5.43, 1.06], ["Ru", 8.06, -6.19, 3.2], ["Ru", 6.71, -5.47, 5.31], ["Ru", 8.06, -6.21, 7.43], ["Ru", 6.71, -5.43, 9.56], ["Ru", 8.05, -6.2, 11.68], ["Ru", 12.09, -14.74, 5.3], ["Ru", 2.69, -15.51, -1.08], ["Ru", 5.38, -3.1, 1.04], ["Ru", 6.74, -3.91, 3.16], ["Ru", 5.33, -3.09, 5.33], ["Ru", 6.72, -3.89, 7.45], ["Ru", 10.74, -12.41, 1.06], ["Ru", 12.09, -13.19, 3.19], ["Ru", -1.34, -10.07, 9.51], ["Ru", 9.42, -10.07, -3.18], ["Ru", 10.74, -10.86, -1.07], ["Ru", 12.11, -10.09, 5.3], ["Ru", 2.68, -10.87, -1.07], ["Ru", 10.75, -7.76, 1.07], ["Ru", 12.09, -8.54, 3.18], ["Ru", 10.74, -7.75, 5.32], ["Ru", 1.37, -8.53, -1.1], ["Ru", 9.41, -5.43, 1.06], ["Ru", 10.75, -6.21, 3.17], ["Ru", 9.41, -5.46, 5.3], ["Ru", 10.72, -6.22, 7.42], ["Ru", 9.37, -5.41, 9.56], ["Ru", 0.0, -6.2, 3.21], ["Ru", 2.7, -12.41, 9.56], ["Ru", 9.42, -3.88, 3.15], ["Ru", 9.37, -3.9, 7.44], ["Ru", 8.06, -3.11, 9.53], ["Ru", -1.36, -3.88, 3.18], ["Ru", 6.68, -0.74, 5.33], ["Ru", 8.06, -1.54, 7.46], ["Ru", 12.09, -10.08, 1.06], ["Ru", 13.43, -10.87, 3.17], ["Ru", 5.39, -17.07, 5.3], ["Ru", 12.08, -8.53, -1.06], ["Ru", 13.44, -7.76, 1.05], ["Ru", 4.03, -8.54, -5.32], ["Ru", 6.72, -14.73, 9.54], ["Ru", 13.44, -6.21, 3.18], ["Ru", 12.09, -5.44, 5.27], ["Ru", 2.72, -6.23, -1.07], ["Ru", 10.78, -3.08, 5.29], ["Ru", 4.06, -10.05, 13.79], ["Ru", 10.74, -1.51, 7.43], ["Ru", 14.77, -10.08, 1.05], ["Ru", 5.37, -10.88, -5.37]]}, "run_times": ["relaxations with the learned potential PET-MAD, and not DFT, 4 runs (192 atoms): 36 to 62 s each on 4 vCPUs (AMD EPYC).", "PBEsol relaxation, in VASP, 4 runs (192 atoms): 1,128 to 3,809 s each on 32 vCPUs (AMD EPYC).", "r²SCAN single point with optical matrix elements, in VASP, 6 runs (192 atoms): 1,785 to 3,545 s each on 32 vCPUs (AMD EPYC, Intel Xeon).", "PBEsol single point with optical matrix elements, in VASP, 6 runs (192 atoms): 1,512 to 3,851 s each on 32 vCPUs (AMD EPYC, Intel Xeon).", "LDA single point with optical matrix elements, in VASP, 6 runs (192 atoms): 1,371 to 3,692 s each on 32 vCPUs (AMD EPYC, Intel Xeon)."]}